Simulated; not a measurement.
{"subject": "A step of wet etching: the Zr–O bond of ZrF₃–OZr(OH)₃, attacked in water by F⁻, with 3 further water molecules", "context": "The cluster is a free molecule that stands for one site of ZrO₂, with no lattice to hold it. A metal starts with at most four neighbours here, fewer than it has in many solids, and so may react far more easily than its film. Its levels include its uptake of water, which is taken to be fast, so they aren't like for like with a nonmetal's. It can take up only the case's own few waters, which it shares with any second metal, so it may still have too few. The etchant is met in ammonium fluoride and buffered HF. Clusters and etchants are crossed systematically, so this needn't be a workable etch, and one step's rate isn't a film's etch rate.", "cluster_smiles": "[OH][Zr]([OH])([OH])[O:2][Zr:1]([F])([F])[F]", "etchant_smiles": "[F-:3]", "numbered_atoms": "1 is the centre, 2 leaves it, and 3 or an atom like it attacks. Protons on N, O, S and halogens are free to move, so the names are of the starting forms.", "total_charge": -1, "method": {"search": "A learned potential (OrbMol-v2), with a correction for the solvent that we fitted to DFT, searched at random for the complexes, intermediates and saddles, with protons passing directly or by way of the other molecules. It kept only paths on which the named etchant breaks the named bond, though a water may bind the centre too, and which leave the cluster's other bonds whole. So an attack by another of the molecules, on another bond or on a capping group may be faster. It also left out structures with a further bridge to a metal, which can be much lower. Most of that search ran on a quicker network that we taught to copy the potential, which then refined the lowest. A second search tried more of the waters on each metal, and other ways of sharing them and their protons, at the minima and saddles of the likelier paths, and a third did so again at those that then seemed to decide the barrier. DFT converged those that seemed clearly lower, and ωB97M-V chose among them. B3LYP-D4 binds each of a metal's ligands about 10 kJ/mol more weakly than ωB97M-V. That, and its liking for H₃O⁺, were then allowed for in choosing those forms, the paths and the side wells. All structures are closed shells, so no path by way of radicals, or of the solid's own electrons and holes, was searched.", "structures_and_vibrations": "B3LYP-D4 in PySCF, in a C-PCM continuum of water with SMD's radii (but at least 2 Å for metals), then converged the lowest candidates, followed each saddle downhill to both its ends by relaxations in short steps, and gave the vibrations, by differences of its forces. Its basis is def2-SVP on H to F, and def2-TZVP on heavier atoms without the main groups' f functions, with diffuse functions on N, chalcogens and halogens. Every structure, vibration and energy here is from DFT or beyond. ", "energies": "Final energies are single points by PySCF, in the def2-TZVPD basis with density fitting, in SMD's continuum of water at 25 °C, with SMD18's radii for Br and I and at least 2 Å for each metal. Elements past Kr have def2's scalar-relativistic core potentials, and there is no other relativity, no spin–orbit coupling and no counterpoise correction. The second continuum is C-PCM, with 1.2 times the van der Waals radii (1.32 Å for H, and at least 2.4 Å for metals) and no surface tensions. The values in a vacuum are on the same structures. There most ions with two or more negative charges don't bind their last electrons, which only the basis holds in. CCSD(T) is a composite estimate of its basis limit in a vacuum, with ωB97M-V's solvation energy added: Hartree–Fock in quadruple zeta, MP2's correlation extrapolated from triple and quadruple zeta (both by PySCF), and Psi4's DLPNO-CCSD(T) less its local MP2 in triple zeta, with its normal cut-offs, but for a tight one on pairs and looser ones on triples. The bases are jun-cc-pV(n+d)Z for H, B to F and Al to Cl, cc-pwCVnZ for the d block, and aug-cc-pwCVnZ less its highest diffuse shell for the heavier p block, with core potentials from Cu on. The d block's outer cores and the heavier p block's d shells are correlated, and other cores are frozen. On 14 small reactions of ours, the local approximation was 0.014 eV (0.6% of their mean size) from canonical CCSD(T) on average, and at most 0.04 eV (3%), and bound every complex a little too weakly.", "charges_and_bond_orders": "Charges, Wiberg's bond orders (both in intrinsic atomic orbitals) and frontier levels are ωB97M-V's in SMD. Atoms are numbered by their lines in that point's own structure, and angles are in degrees.", "free_energies": "A free energy adds to each method's energy the zero-point and thermal terms of a rigid rotor and harmonic oscillator, with Grimme's free-rotor entropy for soft modes, at 1 mol/L. Each state is the lowest arrangement that was found for it, with no symmetry number or entropy of conformers, so values are for one bond. Changes of conformer and of hydrogen bonds, the moves of protons away from an intermediate's centre or within the reactants' and products' complexes, and a metal's uptake of water are all taken to be fast.", "barriers_and_rates": "The barrier is the largest rise in free energy along the path, from the separate reactants, their complex, or any intermediate that is reached before that rise's top. B3LYP-D4, with estimated thermal terms, judges which minima off the path are so reached. But where such a minimum seemed deep enough to raise the barrier, and its way in lay within about 30 kJ/mol of that top, ωB97M-V at 25 °C settles it for all methods. Every method's barrier is along the path that is lowest by ωB97M-V, which needn't be its own lowest. Rates are Eyring's, with no tunnelling or recrossing. The continuum is that of pure water at 25 °C at every temperature, which is a rough stand-in for a hot or concentrated bath, and its own entropy is counted in the energy. Bringing molecules together costs a gas's entropy here, so a barrier from the separate reactants probably grows too fast with temperature, by roughly 15 kJ/mol in 100 K, and these rates give no reliable activation energy."}, "known_errors": "These calculations missed their check against measurements, in every method. On 31 measured rates of molecules in water, ωB97M-V's barriers are 13 kJ/mol (17%) off on average, which is over a hundredfold in rate. It orders 49 of 53 clearly different pairs of molecules' rates rightly, but its differences are about as far off as the measured ones are large. Against 19 etch rates of Si, Ge and their compounds, each taken as one site's barrier, it's 27 kJ/mol (30%) off, and orders only 16 of 21 clear pairs rightly, so it doesn't predict selectivities. Its 22 activation energies are 30 kJ/mol (51%) too low on average. No molecule tested an oxidation, fluoride's attack on Si, or any bond of Si or Ge but Si–O, and nothing tested HfO₂, ZrO₂, a low-k film or any III–V compound but AlN. For metals, ωB97M-V's barriers are 15 kJ/mol (29%) too low on average for eight exchanges on dissolved Al and Ga. Against nine etch rates of metals' oxides they are 44 (54%) too low, and order only 8 of 14 clear pairs rightly. In our own tests, three new searches in place of the one, with an earlier and less thorough way of following them up, moved 102 barriers by 4 kJ/mol (6%) on average, 13 of them by over 10, and by at most 26. Converging and vibrating the structures again in a triple-zeta basis on every atom moved 21 smaller cases' barriers by 1.2 kJ/mol (1.4%) on average, and by at most 4. The forces leave out the grid's response. Adding it, on a finer grid, moved 34 structures' free energies by 0.3 kJ/mol on average (0.4% of a typical barrier), and by at most 3.", "separate_reactants": {"about": "The zero of every level is the cluster alone at 1 mol/L, and the etchant together with its waters at 1 mol/L, each in the continuum. Its metal has taken up no more water there, so the other levels include any that it then binds.", "cluster": {"centre": "Zr6", "centre's_charge": 2.01, "centre's_neighbours": [{"atoms": "Zr6–O5", "group": "O(Zr), which leaves", "length_ang": 1.915, "bond_order": 1.05, "charge": -0.82, "hydrogen_bonds_accepted": 0}, {"atoms": "Zr6–F7", "group": "F", "length_ang": 1.956, "bond_order": 0.74, "charge": -0.56, "hydrogen_bonds_accepted": 0, "angle_from_the_leaving_atom": 107}, {"atoms": "Zr6–F8", "group": "F", "length_ang": 1.956, "bond_order": 0.73, "charge": -0.56, "hydrogen_bonds_accepted": 0, "angle_from_the_leaving_atom": 108}, {"atoms": "Zr6–F9", "group": "F", "length_ang": 1.955, "bond_order": 0.73, "charge": -0.56, "hydrogen_bonds_accepted": 0, "angle_from_the_leaving_atom": 108}], "highest_filled_eV": -11.29, "lowest_empty_eV": 0.469, "imaginary_modes_counted_as_real_per_cm": ["26i"]}, "etchant_with_its_waters": {"molecules": "F⁻ + 3 H₂O", "highest_filled_eV": -11.043, "imaginary_modes_counted_as_real_per_cm": ["44i"]}}, "mechanism": "binding first: the metal takes a new group, beside its waters or in place of one, and the bond breaks afterwards", "lowest_path_found": [{"point": "the reactants' complex", "molecules": "Zr₂H₉O₇F₃ + F⁻", "free_energy_at_25_C_kJ_per_mol": {"ωB97M-V": -76.7, "PBE0-D3(BJ)": -56.8, "r²SCAN-D4": -79.4, "LC-ωPBE-D3(BJ)": -64.5, "ωB97M-V in C-PCM": -126.4}, "energy_without_thermal_terms_by_ωB97M-V_kJ_per_mol": -175.7, "centre": "Zr6", "centre's_charge": 1.86, "centre's_neighbours": [{"atoms": "Zr6–O5", "group": "O(Zr), which leaves", "length_ang": 1.953, "bond_order": 0.94, "charge": -0.83, "hydrogen_bonds_accepted": 0}, {"atoms": "Zr6–F7", "group": "F", "length_ang": 2.009, "bond_order": 0.64, "charge": -0.6, "hydrogen_bonds_accepted": 0, "angle_from_the_leaving_atom": 117}, {"atoms": "Zr6–F8", "group": "F", "length_ang": 2.015, "bond_order": 0.63, "charge": -0.61, "hydrogen_bonds_accepted": 0, "angle_from_the_leaving_atom": 100}, {"atoms": "Zr6–F9", "group": "F", "length_ang": 2.06, "bond_order": 0.53, "charge": -0.61, "hydrogen_bonds_accepted": 1, "angle_from_the_leaving_atom": 94}, {"atoms": "Zr6–O13", "group": "OH", "length_ang": 2.056, "bond_order": 0.68, "charge": -0.88, "hydrogen_bonds_accepted": 1, "angle_from_the_leaving_atom": 104}]}, {"point": "saddle 1", "what": "Between the two ends of its descents, Zr6–F10 forms.", "unstable_mode_per_cm": "78i", "that_mode_mostly_changes": ["Zr6–F10"], "free_energy_at_25_C_kJ_per_mol": {"ωB97M-V": -58.2, "PBE0-D3(BJ)": -34.3, "r²SCAN-D4": -57.6, "LC-ωPBE-D3(BJ)": -48.5, "ωB97M-V in C-PCM": -103.1}, "energy_without_thermal_terms_by_ωB97M-V_kJ_per_mol": -144.2, "centre": "Zr6", "centre's_charge": 1.9, "centre's_neighbours": [{"atoms": "Zr6–O5", "group": "OH(Zr), which leaves", "length_ang": 2.128, "bond_order": 0.52, "charge": -0.82, "hydrogen_bonds_accepted": 0}, {"atoms": "Zr6–F7", "group": "F", "length_ang": 1.995, "bond_order": 0.66, "charge": -0.6, "hydrogen_bonds_accepted": 0, "angle_from_the_leaving_atom": 87}, {"atoms": "Zr6–F8", "group": "F", "length_ang": 2.029, "bond_order": 0.58, "charge": -0.59, "hydrogen_bonds_accepted": 1, "angle_from_the_leaving_atom": 84}, {"atoms": "Zr6–F9", "group": "F", "length_ang": 1.992, "bond_order": 0.67, "charge": -0.59, "hydrogen_bonds_accepted": 0, "angle_from_the_leaving_atom": 145}, {"atoms": "Zr6–F10", "group": "F", "length_ang": 3.448, "bond_order": 0.04, "charge": -0.71, "hydrogen_bonds_accepted": 2, "angle_from_the_leaving_atom": 74}, {"atoms": "Zr6–O13", "group": "OH", "length_ang": 1.962, "bond_order": 0.95, "charge": -0.83, "hydrogen_bonds_accepted": 0, "angle_from_the_leaving_atom": 107}]}, {"point": "intermediate 1", "what": "an intermediate with the bond whole, and a new group other than water on the metal", "molecules": "Zr₂H₉O₇F₄⁻", "free_energy_at_25_C_kJ_per_mol": {"ωB97M-V": -144.7, "PBE0-D3(BJ)": -111.4, "r²SCAN-D4": -136.6, "LC-ωPBE-D3(BJ)": -132.6, "ωB97M-V in C-PCM": -210.8}, "energy_without_thermal_terms_by_ωB97M-V_kJ_per_mol": -223.5, "centre": "Zr6", "centre's_charge": 1.85, "centre's_neighbours": [{"atoms": "Zr6–O5", "group": "OH(Zr), which leaves", "length_ang": 2.189, "bond_order": 0.44, "charge": -0.84, "hydrogen_bonds_accepted": 0}, {"atoms": "Zr6–F7", "group": "F", "length_ang": 2.007, "bond_order": 0.65, "charge": -0.6, "hydrogen_bonds_accepted": 0, "angle_from_the_leaving_atom": 175}, {"atoms": "Zr6–F8", "group": "F", "length_ang": 2.061, "bond_order": 0.52, "charge": -0.6, "hydrogen_bonds_accepted": 1, "angle_from_the_leaving_atom": 87}, {"atoms": "Zr6–F9", "group": "F", "length_ang": 2.027, "bond_order": 0.61, "charge": -0.62, "hydrogen_bonds_accepted": 0, "angle_from_the_leaving_atom": 85}, {"atoms": "Zr6–F10", "group": "F", "length_ang": 2.009, "bond_order": 0.63, "charge": -0.61, "hydrogen_bonds_accepted": 0, "angle_from_the_leaving_atom": 91}, {"atoms": "Zr6–O13", "group": "OH", "length_ang": 2.092, "bond_order": 0.61, "charge": -0.88, "hydrogen_bonds_accepted": 1, "angle_from_the_leaving_atom": 88}], "imaginary_modes_counted_as_real_per_cm": ["19i"]}, {"point": "saddle 2", "what": "Between the two ends of its descents, Zr6–O5 breaks.", "unstable_mode_per_cm": "113i", "that_mode_mostly_changes": ["O5–Zr6"], "free_energy_at_25_C_kJ_per_mol": {"ωB97M-V": -75.5, "PBE0-D3(BJ)": -48.7, "r²SCAN-D4": -72.5, "LC-ωPBE-D3(BJ)": -62.7, "ωB97M-V in C-PCM": -129.5}, "energy_without_thermal_terms_by_ωB97M-V_kJ_per_mol": -159.9, "centre": "Zr6", "centre's_charge": 1.94, "centre's_neighbours": [{"atoms": "Zr6–O5", "group": "OH(Zr), which leaves", "length_ang": 3.239, "bond_order": 0.06, "charge": -0.89, "hydrogen_bonds_accepted": 0}, {"atoms": "Zr6–F7", "group": "F", "length_ang": 1.995, "bond_order": 0.66, "charge": -0.6, "hydrogen_bonds_accepted": 0, "angle_from_the_leaving_atom": 93}, {"atoms": "Zr6–F8", "group": "F", "length_ang": 1.998, "bond_order": 0.63, "charge": -0.59, "hydrogen_bonds_accepted": 1, "angle_from_the_leaving_atom": 60}, {"atoms": "Zr6–F9", "group": "F", "length_ang": 1.959, "bond_order": 0.74, "charge": -0.55, "hydrogen_bonds_accepted": 0, "angle_from_the_leaving_atom": 169}, {"atoms": "Zr6–F10", "group": "F", "length_ang": 2.04, "bond_order": 0.55, "charge": -0.59, "hydrogen_bonds_accepted": 1, "angle_from_the_leaving_atom": 78}, {"atoms": "Zr6–O13", "group": "OH", "length_ang": 2.031, "bond_order": 0.73, "charge": -0.85, "hydrogen_bonds_accepted": 1, "angle_from_the_leaving_atom": 74}]}, {"point": "the products' complex", "molecules": "ZrH₃O₂F₄⁻ + ZrH₆O₅", "free_energy_at_25_C_kJ_per_mol": {"ωB97M-V": -98.5, "PBE0-D3(BJ)": -77.1, "r²SCAN-D4": -97.4, "LC-ωPBE-D3(BJ)": -89.2, "ωB97M-V in C-PCM": -154.9}, "energy_without_thermal_terms_by_ωB97M-V_kJ_per_mol": -180.8, "centre": "Zr6", "centre's_charge": 1.86, "centre's_neighbours": [{"atoms": "Zr6–O5", "group": "OH₂(Zr), which leaves", "length_ang": 4.141, "bond_order": 0, "charge": -0.74, "hydrogen_bonds_accepted": 0}, {"atoms": "Zr6–F7", "group": "F", "length_ang": 2.012, "bond_order": 0.63, "charge": -0.61, "hydrogen_bonds_accepted": 0}, {"atoms": "Zr6–F8", "group": "F", "length_ang": 1.992, "bond_order": 0.67, "charge": -0.59, "hydrogen_bonds_accepted": 0}, {"atoms": "Zr6–F9", "group": "F", "length_ang": 2.019, "bond_order": 0.62, "charge": -0.62, "hydrogen_bonds_accepted": 0}, {"atoms": "Zr6–F10", "group": "F", "length_ang": 2.039, "bond_order": 0.56, "charge": -0.6, "hydrogen_bonds_accepted": 1}, {"atoms": "Zr6–O11", "group": "OH₂", "length_ang": 2.26, "bond_order": 0.35, "charge": -0.73, "hydrogen_bonds_accepted": 0}, {"atoms": "Zr6–O13", "group": "OH", "length_ang": 2.076, "bond_order": 0.65, "charge": -0.86, "hydrogen_bonds_accepted": 1}]}], "barrier": {"at_25_C_kJ_per_mol": {"ωB97M-V": 69.2, "PBE0-D3(BJ)": 62.8, "r²SCAN-D4": 64.2, "LC-ωPBE-D3(BJ)": 69.9, "ωB97M-V in C-PCM": 81.3}, "range_over_the_methods_kJ_per_mol": 18.5, "that_range_as_percent_of_ωB97M-V's_barrier": 27, "by_ωB97M-V_it_runs": "from intermediate 1 to saddle 2", "its_parts_by_ωB97M-V_kJ_per_mol": {"energy_in_a_vacuum": 42.1, "the_continuum": 21.5, "zero_point_energy": 2.4, "thermal_enthalpy": -3.0, "minus_T_times_entropy": 6.2}, "the_same_rise_by_the_structures'_B3LYP-D4_kJ_per_mol": 70.8}, "rates": [{"celsius": 25, "barrier_by_ωB97M-V_kJ_per_mol": 69.2, "log10_of_the_rate_per_second_with_1_mol_per_L_of_etchant": {"ωB97M-V": 0.7, "PBE0-D3(BJ)": 1.8, "r²SCAN-D4": 1.6, "LC-ωPBE-D3(BJ)": 0.5, "ωB97M-V in C-PCM": -1.4}}, {"celsius": 80, "barrier_by_ωB97M-V_kJ_per_mol": 70.2, "log10_of_the_rate_per_second_with_1_mol_per_L_of_etchant": {"ωB97M-V": 2.5, "PBE0-D3(BJ)": 3.4, "r²SCAN-D4": 3.2, "LC-ωPBE-D3(BJ)": 2.4, "ωB97M-V in C-PCM": 0.7}}], "another_path": {"mechanism": "binding first: the metal takes a new group, beside its waters or in place of one, and the bond breaks afterwards", "points": ["the reactants' complex", {"point": "saddle 3", "what": "Between the two ends of its descents, Zr6–F10 forms.", "unstable_mode_per_cm": "96i", "that_mode_mostly_changes": ["Zr6–F10"], "free_energy_at_25_C_kJ_per_mol": {"ωB97M-V": -56.8, "PBE0-D3(BJ)": -29.2, "r²SCAN-D4": -56.9, "LC-ωPBE-D3(BJ)": -39.8, "ωB97M-V in C-PCM": -114.3}, "energy_without_thermal_terms_by_ωB97M-V_kJ_per_mol": -154.8, "centre": "Zr6", "centre's_charge": 1.82, "centre's_neighbours": [{"atoms": "Zr6–O5", "group": "O(Zr), which leaves", "length_ang": 1.998, "bond_order": 0.84, "charge": -0.87, "hydrogen_bonds_accepted": 0}, {"atoms": "Zr6–F7", "group": "F", "length_ang": 1.992, "bond_order": 0.68, "charge": -0.58, "hydrogen_bonds_accepted": 0, "angle_from_the_leaving_atom": 100}, {"atoms": "Zr6–F8", "group": "F", "length_ang": 1.99, "bond_order": 0.68, "charge": -0.58, "hydrogen_bonds_accepted": 0, "angle_from_the_leaving_atom": 99}, {"atoms": "Zr6–F9", "group": "F", "length_ang": 2.018, "bond_order": 0.61, "charge": -0.62, "hydrogen_bonds_accepted": 0, "angle_from_the_leaving_atom": 157}, {"atoms": "Zr6–F10", "group": "F", "length_ang": 2.644, "bond_order": 0.16, "charge": -0.69, "hydrogen_bonds_accepted": 2, "angle_from_the_leaving_atom": 80}, {"atoms": "Zr6–O12", "group": "OH₂", "length_ang": 2.414, "bond_order": 0.26, "charge": -0.74, "hydrogen_bonds_accepted": 0, "angle_from_the_leaving_atom": 89}, {"atoms": "Zr6–O13", "group": "OH₂", "length_ang": 2.435, "bond_order": 0.26, "charge": -0.75, "hydrogen_bonds_accepted": 0, "angle_from_the_leaving_atom": 86}]}, {"point": "intermediate 2", "what": "an intermediate with the bond whole, and a new group other than water on the metal", "molecules": "Zr₂H₉O₇F₄⁻", "free_energy_at_25_C_kJ_per_mol": {"ωB97M-V": -131.7, "PBE0-D3(BJ)": -100.7, "r²SCAN-D4": -127.8, "LC-ωPBE-D3(BJ)": -116.9, "ωB97M-V in C-PCM": -196.4}, "energy_without_thermal_terms_by_ωB97M-V_kJ_per_mol": -220.2, "centre": "Zr6", "centre's_charge": 1.81, "centre's_neighbours": [{"atoms": "Zr6–O5", "group": "O(Zr), which leaves", "length_ang": 2.002, "bond_order": 0.82, "charge": -0.85, "hydrogen_bonds_accepted": 0}, {"atoms": "Zr6–F7", "group": "F", "length_ang": 2.001, "bond_order": 0.66, "charge": -0.6, "hydrogen_bonds_accepted": 0, "angle_from_the_leaving_atom": 100}, {"atoms": "Zr6–F8", "group": "F", "length_ang": 2.018, "bond_order": 0.62, "charge": -0.62, "hydrogen_bonds_accepted": 0, "angle_from_the_leaving_atom": 94}, {"atoms": "Zr6–F9", "group": "F", "length_ang": 2.049, "bond_order": 0.56, "charge": -0.65, "hydrogen_bonds_accepted": 0, "angle_from_the_leaving_atom": 164}, {"atoms": "Zr6–F10", "group": "F", "length_ang": 2.079, "bond_order": 0.49, "charge": -0.62, "hydrogen_bonds_accepted": 1, "angle_from_the_leaving_atom": 90}, {"atoms": "Zr6–O13", "group": "OH₂", "length_ang": 2.276, "bond_order": 0.34, "charge": -0.74, "hydrogen_bonds_accepted": 0, "angle_from_the_leaving_atom": 84}]}, {"point": "saddle 4", "what": "Between the two ends of its descents, H18 moves from O11 to O5.", "unstable_mode_per_cm": "1228i", "that_mode_mostly_changes": ["O11–H18", "O5–H18"], "free_energy_at_25_C_kJ_per_mol": {"ωB97M-V": -86.8, "PBE0-D3(BJ)": -62.7, "r²SCAN-D4": -89.5, "LC-ωPBE-D3(BJ)": -77.8, "ωB97M-V in C-PCM": -155.7}, "energy_without_thermal_terms_by_ωB97M-V_kJ_per_mol": -165.3, "centre": "Zr6", "centre's_charge": 1.85, "centre's_neighbours": [{"atoms": "Zr6–O5", "group": "OH(Zr), which leaves", "length_ang": 2.041, "bond_order": 0.7, "charge": -0.88, "hydrogen_bonds_accepted": 0}, {"atoms": "Zr6–F7", "group": "F", "length_ang": 2.011, "bond_order": 0.63, "charge": -0.61, "hydrogen_bonds_accepted": 0, "angle_from_the_leaving_atom": 93}, {"atoms": "Zr6–F8", "group": "F", "length_ang": 2.073, "bond_order": 0.5, "charge": -0.61, "hydrogen_bonds_accepted": 1, "angle_from_the_leaving_atom": 89}, {"atoms": "Zr6–F9", "group": "F", "length_ang": 1.991, "bond_order": 0.68, "charge": -0.59, "hydrogen_bonds_accepted": 0, "angle_from_the_leaving_atom": 100}, {"atoms": "Zr6–F10", "group": "F", "length_ang": 2.026, "bond_order": 0.6, "charge": -0.62, "hydrogen_bonds_accepted": 0, "angle_from_the_leaving_atom": 162}, {"atoms": "Zr6–O12", "group": "OH₂", "length_ang": 2.271, "bond_order": 0.34, "charge": -0.74, "hydrogen_bonds_accepted": 0, "angle_from_the_leaving_atom": 82}], "other_changing_bonds": [{"atoms": "O5–H18", "length_ang": 1.186, "bond_order": 0.42}, {"atoms": "O11–H18", "length_ang": 1.252, "bond_order": 0.38}]}, "intermediate 1", "saddle 2", "the products' complex"], "barrier_at_25_C_kJ_per_mol": {"ωB97M-V": 69.2, "PBE0-D3(BJ)": 62.8, "r²SCAN-D4": 64.2, "LC-ωPBE-D3(BJ)": 69.9, "ωB97M-V in C-PCM": 81.3}}, "net_reaction": {"about": "That bond's reaction with the neutral reagent, between separate molecules in the continuum with no explicit water, each at 1 mol/L but for water, which is pure. Against eight measured equilibria, ωB97M-V's net reactions are 28 kJ/mol (109%) too favourable for the four in which HF replaces a borate's OH, and 6 (47%) off on average for the rest. Against the NBS tables (Wagman et al., J. Phys. Chem. Ref. Data 11, Suppl. 2, 1982), ωB97M-V in SMD hydrates a lone HF 14 kJ/mol (43%) too weakly, and a water 4 kJ/mol (16%) too strongly, which by itself makes the side with HF too high.", "smiles": "F + [OH][Zr]([OH])([OH])[O][Zr]([F])([F])[F] >> [F][Zr]([F])([F])[F] + [OH][Zr]([OH])([OH])[OH]", "free_energy_at_25_C_kJ_per_mol": {"ωB97M-V": -32.4, "PBE0-D3(BJ)": -28.5, "r²SCAN-D4": -33.6, "LC-ωPBE-D3(BJ)": -34.3, "CCSD(T)": -24.2, "ωB97M-V in C-PCM": -22.2}, "energy_without_thermal_terms_by_ωB97M-V_kJ_per_mol": -16.4}, "other_saddles_or_held_points": {"about": "These are the structures' own B3LYP-D4 energies, with no thermal terms, above the reactants' complex. None is on the paths above.", "list": [{"between": ["the products' complex", "an intermediate with the bond whole, and a new group other than water on the metal"], "is_a_saddle": true, "energy_kJ_per_mol": 31.9, "changing_bonds_ang": ["O–Zr 3.19"]}, {"between": ["intermediate 1", "an intermediate with the bond whole, and a new group other than water on the metal"], "is_a_saddle": true, "energy_kJ_per_mol": 50.3, "changing_bonds_ang": ["O–H 1.18", "O–H 1.25"]}]}, "starts_in_the_search": 11263, "series": ["MF₃–OM(OH)₃, in which what changes is the element M", "ZrF₃–OZr(OH)₃ with each etchant"], "structures_ang": {"the separate cluster": ["O -1.064 2.371 -0.874", "Zr -0.088 0.650 -0.925", "O -1.231 -0.788 -1.661", "O 1.589 0.821 -1.964", "O 0.393 0.141 0.952", "Zr 0.388 -1.192 2.327", "F 1.721 -0.667 3.659", "F -1.405 -1.240 3.106", "F 0.851 -2.907 1.510", "H -1.954 2.585 -1.188", "H -1.088 -1.344 -2.441", "H 1.889 1.569 -2.501"], "the reactants' complex": ["O 2.777 -1.322 0.417", "Zr 1.253 -0.052 0.512", "O 1.877 1.109 2.002", "O 0.380 -0.948 -1.499", "O -0.182 -1.110 1.408", "Zr -2.119 -1.294 1.244", "F -2.908 -3.096 1.653", "F -2.675 -0.717 3.093", "F -2.028 -1.886 -0.727", "F 0.307 1.401 -2.708", "O -0.327 1.516 -0.128", "O 2.245 1.234 -1.137", "O -2.736 0.527 0.515", "H 3.128 -1.932 -0.244", "H 1.472 1.850 2.472", "H -0.513 -1.334 -1.340", "H -1.264 1.240 0.094", "H -0.300 1.644 -1.112", "H 3.051 0.854 -1.521", "H 1.590 1.390 -1.902", "H 0.251 -0.199 -2.139", "H -3.278 1.126 1.049"], "saddle 1": ["O 1.983 2.348 0.300", "Zr 0.580 1.384 -0.765", "O 1.233 1.897 -2.596", "O -0.928 2.695 -0.593", "O 0.173 0.221 1.089", "Zr -1.096 -1.372 1.707", "F 0.571 -2.433 1.983", "F -2.530 -0.365 0.683", "F -2.003 -3.050 1.132", "F 0.053 -2.264 -1.418", "O -1.050 -0.026 -1.546", "O 1.802 -0.539 -1.117", "O -1.647 -0.977 3.548", "H 2.146 2.329 1.253", "H 1.886 1.467 -3.164", "H -1.824 2.620 -0.949", "H -1.805 -0.041 -0.921", "H -0.708 -0.986 -1.561", "H 1.179 -1.348 -1.240", "H 2.379 -0.515 -1.896", "H -1.317 -1.368 4.371", "H 0.923 0.323 1.698"], "intermediate 1": ["O 2.059 1.508 -2.049", "Zr 0.882 -0.019 -1.452", "O -0.125 -0.400 -3.139", "O 2.160 -1.551 -1.613", "O -0.561 -1.070 -0.195", "Zr -1.680 -0.848 1.672", "F -2.835 -0.588 3.293", "F -2.116 1.066 1.044", "F -3.250 -1.592 0.629", "F -1.152 -2.697 2.253", "O 1.660 0.503 0.627", "O -0.607 1.703 -0.977", "O 0.049 -0.051 2.541", "H 2.209 2.375 -1.651", "H -0.916 -0.020 -3.543", "H 2.925 -1.798 -1.077", "H 2.041 1.386 0.749", "H 1.058 0.316 1.432", "H -0.880 -1.836 -0.700", "H -0.228 2.589 -0.869", "H -1.217 1.556 -0.208", "H 0.525 -0.533 3.233"], "saddle 2": ["O -0.946 0.304 -3.070", "Zr 0.541 -0.029 -1.707", "O 1.826 1.429 -2.277", "O 1.394 -1.565 -2.726", "O 1.422 -0.541 0.066", "Zr 0.024 -0.336 2.981", "F 1.710 0.254 3.871", "F 0.937 -2.023 2.423", "F -1.014 -0.512 4.632", "F -1.537 -0.923 1.806", "O -0.534 1.610 -0.458", "O -1.139 -1.370 -0.771", "O -0.196 1.501 2.141", "H -1.871 0.028 -3.099", "H 1.744 2.363 -2.039", "H 1.116 -1.817 -3.617", "H -1.469 1.781 -0.643", "H 1.343 -1.356 0.582", "H -1.999 -1.367 -1.218", "H -1.326 -1.234 0.190", "H 0.407 2.218 2.390", "H -0.433 1.584 0.543"], "the products' complex": ["O 1.363 3.392 1.055", "Zr 0.733 1.488 1.312", "O 2.112 0.103 0.956", "O 0.859 1.474 3.317", "O 0.385 1.716 -0.948", "Zr -0.462 -2.291 -1.565", "F -2.320 -2.680 -2.231", "F 0.366 -3.009 -3.229", "F -0.428 -4.049 -0.574", "F 1.386 -1.781 -0.871", "O -1.309 -1.618 0.419", "O -1.219 0.865 1.184", "O -0.715 -0.303 -2.107", "H 1.812 3.849 1.780", "H 1.923 -0.610 0.307", "H 0.402 1.985 3.998", "H -1.291 -0.652 0.730", "H -1.257 -2.182 1.205", "H -0.034 0.921 -1.433", "H -1.872 1.349 0.655", "H 1.126 2.026 -1.491", "H -1.559 0.005 -2.468"], "saddle 3": ["O -2.082 -0.353 -1.420", "Zr -1.277 1.324 -0.570", "O -2.877 1.879 0.513", "O -1.140 3.076 -1.574", "O -0.073 0.659 0.858", "Zr 0.666 -1.019 1.652", "F 1.123 -0.360 3.475", "F -0.995 -1.709 2.504", "F 1.678 -2.765 1.688", "F 1.864 -1.067 -0.706", "O 0.583 0.775 -1.850", "O 2.890 -0.118 1.390", "O -0.440 -2.174 -0.185", "H -3.034 -0.521 -1.367", "H -3.272 1.465 1.293", "H -0.327 3.427 -1.964", "H 1.132 0.017 -1.462", "H 0.503 0.625 -2.804", "H 2.973 0.836 1.547", "H 2.931 -0.250 0.413", "H 0.310 -2.136 -0.812", "H -1.136 -1.608 -0.616"], "intermediate 2": ["O -0.956 2.791 -0.314", "Zr -0.061 1.006 -0.668", "O 1.006 0.962 1.126", "O -0.287 0.978 -2.684", "O -1.463 -0.243 -0.048", "Zr -1.717 -1.864 1.099", "F -2.883 -2.963 -0.100", "F -3.300 -1.092 2.084", "F -1.543 -3.276 2.573", "F -0.033 -2.742 0.253", "O 1.279 -0.911 -1.079", "O 2.003 2.021 -1.314", "O -0.282 -0.786 2.498", "H -1.329 3.367 -0.995", "H 1.970 0.934 1.200", "H 0.365 0.933 -3.396", "H 0.862 -1.682 -0.613", "H 1.325 -1.161 -2.015", "H 2.475 2.535 -0.640", "H 1.985 2.578 -2.109", "H 0.273 -1.294 3.108", "H 0.310 -0.091 2.035"], "saddle 4": ["O -1.457 -1.096 -2.868", "Zr -1.172 -0.408 -1.012", "O -0.625 -2.032 0.156", "O 1.084 -0.465 -1.650", "O -0.324 0.994 0.386", "Zr 1.176 1.173 1.758", "F -0.081 1.714 3.232", "F 2.512 0.512 0.317", "F 1.730 3.053 1.407", "F 2.598 0.728 3.131", "O -1.049 1.757 -1.697", "O 0.682 -1.012 2.131", "O -3.084 -0.323 -0.448", "H -0.986 -0.992 -3.705", "H 1.363 -1.610 2.475", "H 1.717 -0.150 -0.955", "H -0.381 1.953 -2.371", "H -0.541 1.684 -0.555", "H -1.322 -2.620 0.484", "H 0.185 -1.495 1.383", "H 1.438 -1.295 -2.004", "H -3.464 -0.071 0.405"]}, "run_times": ["search by a learned potential (OrbMol-v2) plus a model of solvation, 6 runs (10 to 22 atoms): 78 to 1,643 s each on 16 vCPUs (AMD EPYC, Intel Xeon).", "convergence of saddles, with the descents to their ends, by B3LYP-D4 in C-PCM water, in PySCF, 10 runs (22 atoms): 650 to 1,606 s each on 8 vCPUs (AMD EPYC, Intel Xeon).", "relaxation of the lowest candidates by B3LYP-D4 in C-PCM water, in PySCF, 6 runs (12 to 22 atoms): 146 to 919 s each on 8 vCPUs (AMD EPYC, Intel Xeon).", "vibrations by B3LYP-D4 in C-PCM water, in PySCF, 11 runs (12 to 22 atoms): 248 to 1,346 s each on 16 vCPUs (AMD EPYC, Intel Xeon).", "def2-TZVPD single points in PySCF, in four functionals in SMD water, and in ωB97M-V also in C-PCM and a vacuum, 13 runs (22 atoms): 568 to 1,208 s each on 8 vCPUs (AMD EPYC, Intel Xeon).", "relaxation of the lowest candidates by B3LYP-D4 in C-PCM water, in PySCF, 4 runs (2 to 10 atoms): 12 to 149 s each on 4 vCPUs (AMD EPYC, Intel Xeon).", "vibrations by B3LYP-D4 in C-PCM water, in PySCF, 4 runs (2 to 10 atoms): 7 to 128 s each on 4 vCPUs (AMD EPYC, Intel Xeon).", "search by a learned potential (OrbMol-v2) plus a model of solvation, 3 runs (2 to 9 atoms): 11 to 228 s each on 4 vCPUs (AMD EPYC).", "def2-TZVPD single points in PySCF, in four functionals in SMD water, and in ωB97M-V also in C-PCM and a vacuum, 5 runs (2 to 12 atoms): 11 to 476 s each on 4 vCPUs (AMD EPYC, Intel Xeon)."]}